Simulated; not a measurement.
{"formula": "CdZnS2", "space_group": "P3m1", "property": "large polarons", "method": {"name": "r²SCAN, by Fröhlich's model and Feynman's solution of it, from the band masses, the Born charges and the vibrations at Γ", "program": "dft", "known_error": "In our tests on six simple semiconductors and halides, the electrons' coupling lay within 20% of the value that follows from measurements in five (listed by Devreese, arXiv:cond-mat/0004497) and was half of it in CuCl (whose measured phonon we took from memory), and holes, edges of d or f bands and compounds of Pb, Bi or Po weren't tested."}, "notes": ["Masses are in electron masses, at the polar phonons' energy from each band edge, and α is the Fröhlich coupling. The model leaves out short-range forces, which can trap a carrier whatever its α.", "The remaining notes are on the crystal's structure and ground state.", "The gap in r²SCAN is typically 20 to 30% too narrow, by our tests."], "structure": {"cell": {"a": 3.965, "c": 6.576}, "sites": [["Cd", "1a", 0, 0, 0], ["Zn", "1b", "1/3", "2/3", 0.4932], ["S", "1a", 0, 0, 0.3852], ["S", "1b", "1/3", "2/3", 0.8468]], "relaxed_in": "r²SCAN", "starting_structure": "a calculated one from the Materials Project"}, "values": {"electron_frohlich_coupling": 0.564, "electron_polaron_binding_meV": 22, "electron_polaron_mass_m_e": 0.2, "hole_frohlich_coupling": 1.27, "hole_polaron_binding_meV": 50, "hole_polaron_mass_m_e": 1.4, "mean_longitudinal_polar_phonon_meV": 39}, "ground_state": {"method": "r²SCAN", "program": "dft", "energy_above_hull_meV_per_atom": 36, "magnetic_order": "none"}, "notes_on_the_results": {"notes": ["ε∞ is 5.44 and ε₀ is 8.88, and 1/ε∞ − 1/ε₀, as a mean over directions, is 0.0712. The longitudinal polar modes that screen most lie at about 40 meV.", "Electrons, at Γ: the conductivity mass is 0.18, and α uses ⟨√m⟩² = 0.18. Summed over the polar modes, α is 0.56, and with a mean phonon of 39 meV the length √(ħ/2mω) is 23.6 Å. The polaron is bound by 21.9 meV, and its mass is 0.20.", "Holes, at Γ: the conductivity mass is 1.1, and α uses ⟨√m⟩² = 0.92, over 2 bands. Summed over the polar modes, α is 1.27, and with a mean phonon of 39 meV the length √(ħ/2mω) is 10.4 Å. The polaron is bound by 50.1 meV, and its mass is 1.4. With the band's anisotropy, the coupling is taken to add to the polaron's mass as α = 1.46 would in a round band. By direction and band, the masses run from about 0.19 to 1.9 or more, so one mass stands for them only roughly.", "The remaining notes are on the crystal's structure and ground state.", "Another structure of this formula, one built by analogy in space group I-42d, lies 28 meV per atom below the crystal."]}, "run_times": {"this_property": ["r²SCAN DFPT Γ-point phonons, permittivity and Born charges with their ground state (4 atoms, 196 k-points, further k-points of its own for the field's response): 40 s on 4 vCPUs (Intel Xeon).", "r²SCAN single point with band energies (4 atoms, 144 k-points, bands at 56 k-points): 9 s on 4 vCPUs (Intel Xeon).", "Together these used 3.3 vCPU-minutes."]}}